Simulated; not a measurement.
{"formula": "PdGa12Al6", "space_group": "R-3", "property": "orbital make-up of the electronic states", "method": {"name": "r²SCAN, with Löwdin's projections of the states", "program": "our DFT code", "known_error": "In our tests on 61 crystals, our DFT code and VASP agreed within 0.05 eV on a centre and 1 point on a share nine times in ten, but another choice of orbitals often changes a share by 10 to 60% of itself, and typically moves a centre by 0.1 eV, or by 0.3 for an early metal's d and 0.7 for a metal's p."}, "notes": ["Our DFT code projects the states on free atoms' orbitals, made orthogonal by Löwdin's method, and our own script averages over energy, so counts and shares are approximate.", "A shell's centre is the mean energy of the middle 80% of its filled states, over all its element's atoms, and its marks are the means around their 10% and 90% points. Its count includes its share of the bonds, so a formally empty shell has one too.", "Energies are from the Fermi level, and states are counted down to −12 eV, or −17 for Ga 4s, Ga 4p and Al 3p. A shell may have gaps between its marks, so its centre is a mean and needn't be a level. Weight in a distant band can pull a mark far out, and the centre too.", "Densities of states are of both spins, and are converged to about 5%, except beside narrow peaks and in dips. Those at the Fermi level are averaged over about 0.1 eV, so beside a steep edge they take in its tail.", "The rest of the states lies in shells that aren't named, such as most elements' outer s, or in no orbital, as between the atoms. Most metals' empty p shells aren't projected on, so their neighbours' counts and shares take in part of that weight."], "structure": {"cell": {"a": 10.777, "c": 10.334}, "sites": [["Pd", "3a", 0, 0, 0], ["Ga", "18f", 0.0543, 0.2527, 0.9343], ["Ga", "18f", 0.056, 0.2625, 0.4386], ["Al", "18f", 0.0347, 0.1655, 0.6921]], "relaxed_in": "r²SCAN", "starting_structure": "a calculated one from the Alexandria database"}, "values": {"filled_shells": {"Pd 4d": {"electrons_per_atom": 9.3, "centre_eV": -3.46, "lower_mark_eV": -5.1, "upper_mark_eV": -2.1}, "Ga 4s": {"electrons_per_atom": 1.1, "centre_eV": -6.07, "lower_mark_eV": -10.1, "upper_mark_eV": -1.3}, "Ga 4p": {"electrons_per_atom": 2.0, "centre_eV": -3.95, "lower_mark_eV": -8.8, "upper_mark_eV": -0.8}, "Al 3p": {"electrons_per_atom": 2.0, "centre_eV": -4.41, "lower_mark_eV": -9.1, "upper_mark_eV": -1.0}}, "states_at_the_fermi_level_per_eV_per_atom": 0.33, "mean_states_per_eV_per_atom_in_ranges_from_the_fermi_level": {"−1.5 to 0 eV": 0.34, "−0.3 to 0 eV": 0.33, "0 to 0.3 eV": 0.33, "0 to 1.5 eV": 0.36}, "shares_at_the_fermi_level_percent": {"Ga 4p": 50, "Al 3p": 19, "Ga 4s": 17, "Pd 4d": 3, "the rest": 11}, "states_at_the_fermi_level_per_eV_per_atom_of_its_element": {"Pd 4d": 0.2, "Ga 4s": 0.089, "Ga 4p": 0.26, "Al 3p": 0.19}}, "ground_state": {"method": "r²SCAN", "program": "our DFT code", "energy_above_hull_meV_per_atom": 137, "magnetic_order": "none"}, "notes_on_the_results": {"notes": ["Within 1.5 eV of the Fermi level the density of states, per eV and atom and averaged over about 0.1 eV, is highest (0.41) at the upper end of that range. Within 1.5 eV of the Fermi level it is lowest (0.30) at −0.55 eV."]}, "run_times": {"this_property": ["Our DFT code, r²SCAN single point with density of states (19 atoms, 5×5×5 k-mesh, 10×10×10 k-mesh for the density of states): 63 s on 16 vCPUs (Intel Xeon)."]}}